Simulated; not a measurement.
{"material": "amorphous Hf₅₁Zr₂₄Si₁₄Ta₁₁ oxide", "family": "amorphous high-κ oxides", "design": {"base": "Hf", "second": "Zr", "second_percent": 24, "third": "Si", "third_percent": 14, "fourth": "Ta", "fourth_percent": 11, "nitrogen": 0}, "nominal_atomic_percent": {"Hf": 16.69, "O": 67.27, "Si": 4.58, "Ta": 3.6, "Zr": 7.86}, "method": "One cell of this glass, which learned potentials quenched from the melt and DFT then relaxed. One cell's values scatter about the glass's. Springs kept the hot anions from pairing. So fast a quench leaves more disorder than a real glass has, and the composition may really crystallise or unmix. VASP then calculated the cells in r²SCAN+rVV10 at one k-point, without spin. A cell counts as relaxed if no force is over 0.15 eV/Å. A learned potential proposes how the ions follow a strain or a field, and directions in which it slides are pinned. That can leave one cell's modulus a fifth too high. The moduli are Voigt's averages, an upper bound. Neighbours are counted within 1.32 times the cation's usual distance to its three nearest anions, and their means are over the cations. The mean bond length averages each kind of bond's median. The formation energy is from the elements' crystals and molecules, whose runs had their own cutoff and k-meshes, with no correction. The electrons' responses are plain r²SCAN's. The spectrum is of independent electrons on a finer mesh, with the empty bands raised by HSE06's shift. Tauc's line is fitted where α is 30,000 to 200,000 per cm, and no gap is given where it ends well below the cells' lowest transitions. The index is at 633 nm, from ε∞ in a finite field, with that spectrum's dispersion.", "check_against_measurements": {"summary": "Against measurements on dense films and bulk glasses of oxides and oxynitrides, this method's mean error, and its root-mean-square error in a change, were: density 1% low and 5% (45 cases); Young's modulus 18% low and 21% (29 cases); index 1% high and 3% (34 cases); dielectric constant κ 3% low and 37% (76 cases); Tauc gap 13% low and 23% (31 cases, and 1 with no value). Over amorphous materials of all sorts, they were 1% high and 2% for 50 bond lengths, and 1% high and 13% for 53 coordination numbers. No formation energy or thermal conductivity was compared.", "properties": {"density": {"bar": "met", "least_change_taken_as_resolved": "12%"}, "Young's modulus": {"bar": "missed, with an error in a change of 21% (23% among films), against a bar of 11% and 64% for predicting no change", "least_change_taken_as_resolved": "26%"}, "refractive index": {"bar": "missed, with an error in a change of 4.1% among films, against a bar of 3.5% and 19% for predicting no change", "least_change_taken_as_resolved": "7%"}, "dielectric constant κ": {"bar": "missed, with an error in a change of 37% (45% among films), against a bar of 15% and 90% for predicting no change", "least_change_taken_as_resolved": "57%"}, "Tauc gap": {"bar": "missed, with an error in a change of 23%, against a bar of 9% and 39% for predicting no change", "least_change_taken_as_resolved": "26%"}, "mean bond length": {"bar": "missed, with an error in a change of 2.7% among films, against a bar of 2% and 22% for predicting no change", "least_change_taken_as_resolved": "4%"}, "mean coordination number": {"bar": "missed, with an error in a change of 13% (15% among films), against a bar of 10% and 69% for predicting no change", "least_change_taken_as_resolved": "17%"}}}, "atoms_in_the_cell": {"Hf": 17, "O": 70, "Si": 5, "Ta": 4, "Zr": 8}, "density_g_per_cm3": 7.001, "youngs_modulus_gpa": 123.896, "mean_coordination": 5.912, "mean_bond_length_angstrom": 2.039, "formation_energy_ev_per_atom": -3.481, "bulk_modulus_gpa": 104.611, "shear_modulus_gpa": 47.557, "failures": [], "structure_from_the_learned_potential": {"cubic_cell_side_angstrom": 11.124, "positions_angstrom": {"Hf": [[11.048, 0.446, 4.176], [10.789, 3.603, 4.703], [6.877, 3.372, 0.42], [7.97, 9.609, 4.526], [8.132, 3.916, 7.019], [1.989, 0.876, 10.092], [0.549, 5.014, 1.06], [5.752, 5.608, 9.51], [8.372, 0.001, 8.009], [4.481, 4.21, 6.971], [3.8, 3.318, 0.234], [7.551, 4.91, 4.041], [3.265, 2.507, 3.544], [2.934, 10.06, 2.236], [9.172, 2.562, 2.234], [4.661, 7.687, 5.333], [5.863, 0.848, 2.407]], "O": [[7.369, 4.029, 2.262], [7.103, 0.22, 3.877], [9.198, 6.511, 8.193], [1.64, 10.348, 3.825], [4.117, 4.017, 4.959], [7.27, 3.371, 5.204], [0.407, 1.792, 0.02], [5.24, 2.491, 1.403], [2.258, 6.823, 9.56], [3.056, 0.914, 8.225], [3.862, 4.392, 2.532], [1.384, 10.744, 6.533], [10.212, 6.175, 0.451], [2.91, 1.51, 5.363], [3.517, 8.752, 6.689], [3.246, 6.403, 4.163], [9.538, 2.051, 4.121], [5.215, 10.091, 1.743], [4.375, 9.849, 9.164], [5.111, 7.44, 1.715], [5.221, 2.255, 7.051], [9.272, 8.112, 6.028], [6.873, 8.768, 0.23], [4.537, 6.176, 6.562], [7.659, 10.849, 6.132], [6.603, 11.111, 9.129], [9.469, 4.614, 3.512], [6.559, 8.302, 5.729], [2.376, 2.645, 1.497], [9.084, 0.977, 9.676], [7.517, 5.142, 10.434], [0.729, 5.576, 7.916], [1.363, 6.279, 2.388], [3.878, 1.114, 10.688], [6.537, 7.198, 8.517], [7.18, 8.669, 2.921], [3.959, 4.91, 8.887], [0.815, 8.333, 7.524], [3.904, 9.131, 4.056], [1.777, 0.201, 1.098], [1.496, 4.382, 4.241], [5.428, 2.005, 4.088], [2.433, 5.083, 0.162], [9.094, 3.294, 0.144], [5.081, 11.084, 5.901], [5.116, 4.972, 0.232], [1.308, 1.798, 3.369], [9.322, 3.677, 8.68], [2.72, 8.568, 0.893], [2.449, 3.806, 7.317], [10.566, 0.908, 2.148], [7.805, 1.895, 7.153], [11.098, 3.325, 1.937], [7.579, 1.568, 1.389], [0.226, 4.367, 10.147], [0.486, 1.688, 8.652], [2.451, 3.005, 9.824], [5.723, 5.972, 4.002], [0.175, 1.902, 5.771], [9.792, 10.079, 4.172], [4.659, 7.438, 10.004], [0.701, 6.749, 4.988], [3.8, 0.654, 2.909], [6.403, 4.544, 7.866], [10.228, 10.45, 7.772], [10.001, 4.587, 6.2], [1.518, 10.083, 9.13], [7.729, 5.838, 5.959], [7.873, 9.136, 8.219], [5.649, 2.833, 9.948]], "Si": [[6.128, 8.7, 1.688], [0.592, 9.944, 7.724], [1.637, 5.986, 3.945], [0.929, 1.685, 1.682], [4.331, 5.171, 3.829]], "Ta": [[1.972, 4.867, 9.137], [10.21, 2.375, 9.836], [6.39, 1.274, 5.628], [7.79, 7.47, 7.026]], "Zr": [[9.434, 5.416, 9.939], [3.16, 10.531, 5.375], [4.969, 1.152, 8.95], [3.6, 6.867, 0.532], [1.775, 1.921, 7.0], [10.84, 6.759, 6.71], [6.208, 9.039, 9.531], [2.947, 8.513, 8.686]]}}, "structure_relaxed_by_dft": {"cubic_cell_side_angstrom": 11.089, "positions_angstrom": {"Hf": [[0.125, 0.484, 4.327], [10.642, 3.73, 4.468], [6.909, 3.348, 0.493], [8.059, 9.634, 4.6], [8.102, 3.963, 7.048], [2.034, 0.79, 9.885], [0.591, 4.891, 1.12], [5.817, 5.528, 9.589], [8.2, 11.04, 8.058], [4.422, 4.385, 7.004], [3.837, 3.238, 0.024], [7.519, 4.902, 4.018], [3.301, 2.575, 3.465], [3.06, 9.902, 2.238], [9.211, 2.095, 2.076], [4.641, 7.762, 5.268], [5.828, 0.851, 2.439]], "O": [[7.579, 3.802, 2.345], [7.141, 0.345, 3.905], [8.907, 6.385, 8.132], [1.707, 10.292, 3.758], [4.042, 4.067, 4.961], [7.41, 3.31, 5.235], [0.464, 1.644, 0.004], [5.115, 2.474, 1.448], [2.446, 6.704, 9.08], [3.065, 0.875, 8.016], [3.846, 4.634, 2.496], [1.208, 10.835, 6.282], [10.325, 6.093, 0.392], [2.846, 1.646, 5.291], [3.459, 8.915, 6.494], [3.203, 6.485, 4.159], [9.556, 2.064, 4.029], [5.236, 10.051, 1.734], [4.103, 9.478, 9.269], [5.386, 7.394, 1.991], [5.088, 2.441, 6.934], [9.153, 8.058, 6.021], [6.925, 8.771, 0.242], [4.329, 6.323, 6.592], [7.634, 10.894, 6.135], [6.351, 10.968, 9.046], [9.393, 5.223, 3.857], [6.514, 8.365, 5.68], [2.331, 2.685, 1.378], [9.065, 0.82, 9.678], [7.627, 5.041, 10.389], [0.258, 5.704, 8.366], [1.328, 6.241, 2.397], [3.916, 1.138, 10.472], [6.21, 7.183, 8.397], [7.364, 8.861, 2.907], [4.017, 4.68, 9.025], [0.677, 8.359, 7.311], [4.027, 9.205, 4.0], [2.002, 0.074, 0.968], [1.517, 4.334, 4.164], [5.423, 2.128, 4.057], [2.472, 5.074, 0.062], [9.094, 3.052, 0.168], [5.078, 0.106, 5.925], [5.256, 4.787, 0.352], [1.379, 1.751, 3.228], [9.313, 3.559, 8.672], [2.872, 8.26, 1.16], [2.278, 4.092, 7.295], [10.705, 0.72, 2.093], [7.564, 1.905, 7.318], [10.71, 3.561, 2.224], [7.452, 1.396, 1.28], [0.27, 4.13, 10.219], [0.47, 1.625, 8.538], [2.417, 2.906, 9.63], [5.698, 5.989, 4.13], [0.223, 2.128, 5.698], [9.861, 10.188, 4.292], [4.883, 7.165, 10.433], [0.72, 6.639, 5.079], [3.801, 0.628, 3.029], [6.341, 4.591, 7.822], [10.036, 10.471, 7.551], [10.005, 4.583, 6.252], [1.363, 10.11, 8.882], [7.591, 5.805, 5.973], [7.752, 9.04, 8.273], [5.762, 2.801, 9.917]], "Si": [[6.271, 8.724, 1.731], [0.434, 9.978, 7.478], [1.617, 5.963, 3.949], [1.13, 1.391, 1.582], [4.294, 5.245, 3.896]], "Ta": [[1.888, 4.863, 9.135], [10.186, 2.248, 9.797], [6.428, 1.38, 5.596], [7.61, 7.437, 7.036]], "Zr": [[9.612, 5.366, 9.811], [3.202, 10.663, 5.273], [5.017, 1.308, 8.723], [3.874, 6.587, 0.954], [1.759, 2.113, 6.955], [10.608, 6.628, 6.657], [6.017, 8.903, 9.585], [2.706, 8.483, 8.343]]}}, "run_times": ["melt and quench on the learned potential PET-MAD-S 1.6 (with VASP's single points, to correct its pressure), 6 runs (97 to 104 atoms): 3,361 to 8,928 s each on 4 vCPUs (AMD EPYC, Intel Xeon).", "r²SCAN+rVV10 relaxation in VASP, 6 runs (97 to 104 atoms): 332 to 951 s each on 16 vCPUs (AMD EPYC, Intel Xeon).", "r²SCAN response to a field in VASP, 4 runs (97 to 104 atoms): 1,035 to 2,074 s each on 16 vCPUs (AMD EPYC, Intel Xeon).", "r²SCAN+rVV10 force constants in VASP, 4 runs (97 to 104 atoms): 663 to 933 s each on 16 vCPUs (AMD EPYC).", "r²SCAN+rVV10 elastic constants in VASP, 6 runs (97 to 104 atoms): 922 to 1,506 s each on 16 vCPUs (AMD EPYC, Intel Xeon).", "HSE06 levels in VASP, 4 runs (97 to 104 atoms): 197 to 296 s each on 16 vCPUs (AMD EPYC).", "r²SCAN optical spectrum in VASP, 4 runs (97 to 104 atoms): 537 to 1,154 s each on 16 vCPUs (AMD EPYC)."]}